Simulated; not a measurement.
{"formula": "EuAg2Zn3", "space_group": "P6/mmm", "property": "relaxed structure and formation energy", "method": {"name": "r²SCAN", "program": "dft", "known_error": "On alloys and other crystals with few anions or none in our tests, it missed measured formation enthalpies by 0.05 eV per atom and volumes by 1.5% on average. Its competing phases and elements may have used any of our builds. Put on one zero, their energies agreed within 0.13 meV per atom in nine of ten, but about one magnetic run in fifty ended in another state."}, "notes": ["A learned potential took the relaxation's first steps, and DFT finished it. No distortion of lower symmetry was looked for, except any that an order of spins or orbitals brings, so the crystal may be unstable against one.", "The hull is built from a list of measured and predicted phases of these elements, in the same method. Most of those were relaxed by a learned potential and then loosely by DFT, which in a few left the potential's cell as it was.", "In our tests the cohesive energies of 22 transition metals missed by 0.4 eV per atom on average, and a compound carries its elements' errors in proportion.", "The states at the Fermi level are averaged over about 0.1 eV.", "Our list of phases has no other structure of this formula, so none was compared.", "r²SCAN puts Eu's filled 4f levels too high, which narrows the gap of a compound of divalent Eu or closes it, and its volume can be 5% too small.", "r²SCAN can choose the wrong magnetic order in a metal."], "caution": "Some of these results are doubtful; see the notes after them.", "structure": {"cell": {"a": 5.44, "c": 4.442}, "sites": [["Eu", "1a", 0, 0, 0], ["Ag", "2c", "1/3", "2/3", 0], ["Zn", "3g", 0.5, 0, 0.5]], "relaxed_in": "r²SCAN", "before_relaxation": {"source": "a calculated one from the Open Quantum Materials Database", "space_group": "P6/mmm", "cell": {"a": 5.435, "c": 4.53}, "sites": [["Eu", "1a", 0, 0, 0], ["Ag", "2c", "1/3", "2/3", 0], ["Zn", "3g", 0.5, 0, 0.5]]}}, "values": {"formation_energy_eV_per_atom": -0.244, "energy_above_hull_meV_per_atom": 1, "cohesive_energy_eV_per_atom": 2.3, "band_gap_eV": 0.0, "states_at_fermi_level_per_eV_per_atom": 0.55, "unenhanced_sommerfeld_coefficient_mJ_per_K2_per_mol_of_atoms": 1.3, "density_g_per_cm3": 8.22, "volume_Å3_per_atom": 18.98, "magnetic_order": "ferromagnetic", "kind_of_order_is_decided_in_this_method": false, "net_moment_μB_per_formula_unit": 7.26, "dimensions_of_bonding": 3, "is_polar": false, "nearest_neighbours_Å": {"Ag–Zn": 2.72, "Eu–Ag": 3.14}, "neighbours": {"Eu": "6 Ag at 3.14 Å and 12 Zn at 3.51 Å", "Ag": "6 Zn at 2.72 Å, 3 Eu at 3.14 Å and 3 Ag at 3.14 Å", "Zn": "4 Ag at 2.72 Å, 4 Zn at 2.72 Å and 4 Eu at 3.51 Å [icosahedron]"}, "lowest_mixture_of_other_formulas": [{"formula": "Eu2Ag7Zn3", "space_group": "P2/m", "share_of_atoms": 0.571, "formation_energy_eV_per_atom": -0.211, "structure_is_by_analogy": true}, {"formula": "EuZn5", "space_group": "P6/mmm", "share_of_atoms": 0.429, "formation_energy_eV_per_atom": -0.29, "structure_is_from": "the Materials Project"}], "energy_above_that_mixture_meV_per_atom": 1}, "notes_on_the_results": {"notes": ["The formation energy is relative to distorted bcc Eu (antiferromagnetic in r²SCAN), fcc Ag and hcp Zn.", "The relaxed crystal is itself among the listed phases, one from OQMD.", "The magnetic order is undecided, since the lowest states are too close to rank with confidence."]}, "run_times": {"relaxation_and_ground_state": ["The learned potential PET-OMat, first guess at the structure, which DFT may not use (6 atoms): 9 s on 4 vCPUs (AMD EPYC).", "r²SCAN single point, 7 runs (spin-polarised): from 8 s (6 atoms, 5×5×5 k-mesh) to 38 s (6 atoms, 1,200 k-points) on 4 vCPUs (Intel Xeon), summing to 2.4 min.", "r²SCAN single point, 3 runs (12 atoms, spin-polarised): from 9 s (384 k-points, light settings) to 27 s (600 k-points) on 16 vCPUs, summing to 54 s.", "r²SCAN relaxation, 3 runs (6 atoms, spin-polarised, 5 steps): from 12 s (1,200 k-points) to 15 s (441 k-points) on 16 vCPUs (Intel Xeon), summing to 41 s.", "r²SCAN single point with band energies (6 atoms, 1,200 k-points, bands at 166 k-points, spin-polarised): 14 s on 16 vCPUs (Intel Xeon).", "Together these used 39 vCPU-minutes."]}}